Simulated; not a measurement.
{"film": "amorphous In–Ga–Zn oxide (In:Ga:Zn = 1:4:1)", "defect": "none", "method": "Plane-wave PAW DFT in VASP 6.6.1, with the potentials In_d, Ga_d_GW, Zn, O and H, at 450 eV, in a periodic amorphous cell of about 72 metal atoms, made self-consistent at the one k-point (¼, ¼, ¼). Each run begins with a rough one in PBEsol, which in a charged cell gives a BRMIX warning, as it starts from neutral atoms. Every run is a single point at a structure that r²SCAN relaxed in our DFT code, in a cell that a learned potential had quenched. r²SCAN and LAK are meta-GGAs, and HSE06 is a screened hybrid. A quadrupole coupling, as NMR sees it, is C_Q = eQV_zz/h, where V_zz is the largest principal value in size of the electric field gradient at the nucleus, with the atoms at rest and no spin. η is that tensor's asymmetry, from 0 to 1, and near 1 the sign of C_Q means little. Q is 2.85783 for ²H, −25.58 for ¹⁷O, 772 for ¹¹⁵In, 107 for ⁷¹Ga and 122 for ⁶⁷Zn, in mb (Pyykkö, Mol. Phys. 116, 1328, 2018), the last good to 8%. The cores are frozen, so their polarisation is left out. Semicore r²SCAN frees the s and p shells under the metals' d shells, with their _sv_GW potentials at 520 eV. In, Ga and Zn count as bonded to O within 2.65, 2.35 and 2.5 Å, and to H within 2.45, 2.2 and 2.25, and H to O within 1.3.", "film's_making": "The film is modelled by 8 cubic, periodic and stoichiometric cells of 174 atoms, with no surface and no hydrogen of their own. A learned potential cooled each from a melt, at 10 K/ps from 1,900 to 700 K, at no pressure. r²SCAN relaxed the cells to zero pressure, though a cube keeps a shear stress of about 1 GPa, and aged them: it put a vacancy (neutral, and +2) or a proton at each O, or a hydride beside each metal atom, relaxed, undid that and relaxed again, and kept any form that was over 0.04 eV lower with no O–O or metal–metal bond. A wider search can still find lower ones. A sputtered or ALD film isn't made so, and its structure may differ.", "known_errors": "Against PySCF's r²SCAN with all electrons in 11 small molecules, the gradients at In, Ga and Zn were on average 10 to 12% too small with the usual potentials, and 2 to 4% with semicore ones, which free the next s and p shells. With either they were about 4% too small at O, and 3% too large at H. In four cells of amorphous InGaZnO₄, semicore potentials raised In's by 10%, Ga's by 9% and Zn's by 4%. No value here is corrected for that. In five defects' cells with the usual potentials, a cutoff of 600 eV or four k-points moved an element's in r²SCAN by under 1% on average. No larger cell was tried, and no second code has repeated a film.", "lab_check": "Against seven measured couplings of Zn, Ga and O in crystalline oxides and hydroxides, r²SCAN's median miss was 20%, which misses our bar of 15%, LAK's 20% and HSE06's 18%. r²SCAN's were 20 to 26% too small at three Ga, 43% at the one Zn, and up to 17% too large at three O. With semicore potentials, which we tried afterwards, its median miss was 18%. We found none at In or H, or in a film.", "summary_of": "Quadrupole couplings", "density_g/cm³": 5.53, "cells": 8, "the mean size of ¹¹⁵In's C_Q over a cell's atoms, in MHz": {"values": 8, "mean": {"r²SCAN": 199, "LAK": 197, "HSE06": 210, "semicore r²SCAN": 217}, "standard_deviation": {"r²SCAN": 21, "LAK": 21, "HSE06": 22, "semicore r²SCAN": 21}, "least": {"r²SCAN": 168, "LAK": 166, "HSE06": 176, "semicore r²SCAN": 185}, "most": {"r²SCAN": 226, "LAK": 224, "HSE06": 238, "semicore r²SCAN": 245}}, "the mean size of ¹⁷O's C_Q over a cell's atoms, in MHz": {"values": 8, "mean": {"r²SCAN": 4.56, "LAK": 4.28, "HSE06": 4.72, "semicore r²SCAN": 4.57}, "standard_deviation": {"r²SCAN": 0.18, "LAK": 0.16, "HSE06": 0.18, "semicore r²SCAN": 0.18}, "least": {"r²SCAN": 4.3, "LAK": 4.04, "HSE06": 4.46, "semicore r²SCAN": 4.31}, "most": {"r²SCAN": 4.87, "LAK": 4.54, "HSE06": 5.05, "semicore r²SCAN": 4.88}}, "the mean size of ⁶⁷Zn's C_Q over a cell's atoms, in MHz": {"values": 8, "mean": {"r²SCAN": 23.1, "LAK": 23.5, "HSE06": 23.6, "semicore r²SCAN": 24.0}, "standard_deviation": {"r²SCAN": 2.2, "LAK": 2.2, "HSE06": 2.3, "semicore r²SCAN": 2.2}, "least": {"r²SCAN": 18.5, "LAK": 18.8, "HSE06": 18.7, "semicore r²SCAN": 19.4}, "most": {"r²SCAN": 26.2, "LAK": 26.6, "HSE06": 26.8, "semicore r²SCAN": 27.4}}, "the mean size of ⁷¹Ga's C_Q over a cell's atoms, in MHz": {"values": 8, "mean": {"r²SCAN": 16.2, "LAK": 16.2, "HSE06": 16.8, "semicore r²SCAN": 17.6}, "standard_deviation": {"r²SCAN": 0.5, "LAK": 0.5, "HSE06": 0.5, "semicore r²SCAN": 0.5}, "least": {"r²SCAN": 15.8, "LAK": 15.8, "HSE06": 16.4, "semicore r²SCAN": 17.2}, "most": {"r²SCAN": 17.3, "LAK": 17.4, "HSE06": 18.0, "semicore r²SCAN": 18.7}}}